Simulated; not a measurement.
{"formula": "Sc7Pd2Te2", "space_group": "Imm2", "property": "Bader charges", "method": {"name": "r²SCAN, with Bader's analysis of the density", "program": "our DFT code", "known_error": "In our tests on over 100 crystals, our DFT code's and VASP's mean charges of an element differed by 0.01 e in the median, and by about 0.3 e at most, in perchlorates, where our DFT code's match a calculation with all the electrons."}, "notes": ["Sites are numbered by element in the order of the structure's list, and are given only where an element's atoms differ by 0.05 e or more.", "A Bader charge is not an oxidation state: in a salt it's usually smaller, and in an alloy it also counts how the atoms share the space.", "Our own script averages the atoms' charges, and gives any maximum of the density on a bond between two like atoms of a non-metal or metalloid to those atoms.", "Electrons between the atoms, as in an electride, count as an atom's unless the density has a maximum there.", "The values leave out spin–orbit coupling."], "caution": "The crystal's structure or ground state is in some doubt; see the notes after the results.", "values": {"mean_charges_e": {"Sc": 1.33, "Pd": -2.95, "Te": -1.71}, "charges_of_unlike_sites_e": {"Sc1": 1.14, "Sc2": 1.4, "Sc3": 1.35, "Sc4": 1.35, "Te1": -1.64, "Te2": -1.78}, "mean_basin_volumes_Å3": {"Sc": 14.2, "Pd": 37.1, "Te": 37.0}}, "structure": {"cell": {"a": 3.77, "b": 14.527, "c": 9.049}, "sites": [["Sc", "2a", 0, 0, 0], ["Sc", "4d", 0, 0.1293, 0.4123], ["Sc", "4d", 0, 0.3161, 0.6253], ["Sc", "4d", 0, 0.3566, 0.2659], ["Pd", "4d", 0, 0.2366, 0.9347], ["Te", "2a", 0, 0, 0.6622], ["Te", "2b", 0, 0.5, 0.7608]], "relaxed_in": "r²SCAN", "starting_structure": "a calculated one, made by putting other elements into a structure from the Materials Project or the Crystallography Open Database and relaxing it with the learned potential PET-OMat"}, "ground_state": {"method": "r²SCAN", "program": "our DFT code", "energy_above_hull_meV_per_atom": 10, "magnetic_order": "ferromagnetic", "kind_of_order_is_decided_in_this_method": false}, "notes_on_the_results": {"notes": ["The remaining notes are on the crystal's structure and ground state.", "The magnetic order is undecided, since the lowest states are too close to rank with confidence. DFT often gives a metal weak moments that the real one lacks, so this one's may not be real."]}, "run_times": {"this_property": ["Our DFT code, r²SCAN single point with Bader charges (11 atoms, 432 k-points, spin-polarised): 72 s on 16 vCPUs (AMD EPYC)."]}}